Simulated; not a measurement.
{"formula": "MoPt3Zn2", "space_group": "P4/mmm", "property": "relaxed structure and formation energy", "method": {"name": "r²SCAN", "program": "our DFT code", "known_error": "On alloys and other crystals with few anions or none in our tests, it missed measured formation enthalpies by 0.05 eV per atom and volumes by 1.5% on average. Its competing phases and elements may have used any of our builds. Put on one zero, their energies agreed within 0.13 meV per atom in nine of ten, but about one magnetic run in fifty ended in another state."}, "notes": ["A learned potential took the relaxation's first steps, and DFT finished it. No distortion of lower symmetry was looked for, except any that an order of spins or orbitals brings, so the crystal may be unstable against one.", "The values with spin–orbit coupling rest on a further run, with no atom moved. All the others leave it out. In our tests on six compounds, our DFT code and VASP differed by 0.01 eV per atom on average in the coupling's effect on the formation energy.", "The hull is built from a list of measured and predicted phases of these elements, in the same method. Most of those were relaxed by a learned potential and then loosely by DFT, which in a few left the potential's cell as it was.", "In our tests the cohesive energies of 22 transition metals missed by 0.4 eV per atom on average, and a compound carries its elements' errors in proportion.", "The states at the Fermi level are averaged over about 0.1 eV.", "A label such as Pt1 counts that element's sites, in the structure's order.", "The formation energy is relative to bcc Mo, fcc Pt and hcp Zn.", "Our list of phases has no other structure of this formula, so none was compared."], "values": {"formation_energy_eV_per_atom": -0.515, "energy_above_hull_meV_per_atom": 22, "cohesive_energy_eV_per_atom": 4.78, "band_gap_eV": 0.0, "states_at_fermi_level_per_eV_per_atom": 0.45, "unenhanced_sommerfeld_coefficient_mJ_per_K2_per_mol_of_atoms": 1.05, "density_g_per_cm3": 15.48, "volume_Å3_per_atom": 14.51, "magnetic_order": "none", "formation_energy_with_spin_orbit_eV_per_atom": -0.495, "band_gap_with_spin_orbit_eV": 0.0, "states_at_fermi_level_with_spin_orbit_per_eV_per_atom": 0.44, "dimensions_of_bonding": 3, "is_polar": false, "nearest_neighbours_Å": {"Pt–Zn": 2.67, "Mo–Pt": 2.76}, "neighbours": {"Mo": "8 Pt at 2.76 Å and 4 Mo at 2.78 Å [cuboctahedron]", "Pt1": "8 Zn at 2.67 Å and 4 Pt at 2.78 Å [cuboctahedron]", "Pt2": "4 Zn at 2.72 Å, 4 Mo at 2.76 Å and 4 Pt at 2.78 Å [cuboctahedron]", "Zn": "8 Pt (4 at 2.67 and 4 at 2.72 Å) and 4 Zn at 2.78 Å [cuboctahedron]"}, "shortest_distances_of_other_pairs_Å": {"Mo–Zn": 3.81}, "lowest_mixture_of_other_formulas": [{"formula": "PtZn", "space_group": "P4/mmm", "share_of_atoms": 0.667, "formation_energy_eV_per_atom": -0.632, "structure_is_from": "the Materials Project"}, {"formula": "MoPt", "space_group": "Pmma", "share_of_atoms": 0.333, "formation_energy_eV_per_atom": -0.348, "structure_is_from": "the Materials Project"}], "energy_above_that_mixture_meV_per_atom": 22}, "structure": {"cell": {"a": 2.784, "c": 11.233}, "sites": [["Mo", "1a", 0, 0, 0], ["Pt", "1d", 0.5, 0.5, 0.5], ["Pt", "2h", 0.5, 0.5, 0.1724], ["Zn", "2g", 0, 0, 0.3396]], "relaxed_in": "r²SCAN", "before_relaxation": {"source": "a calculated one from the Alexandria database", "space_group": "P4/mmm", "cell": {"a": 2.813, "c": 11.317}, "sites": [["Mo", "1a", 0, 0, 0], ["Pt", "1d", 0.5, 0.5, 0.5], ["Pt", "2h", 0.5, 0.5, 0.1711], ["Zn", "2g", 0, 0, 0.3391]]}}, "notes_on_the_results": {"notes": ["No lower state came from starting with parallel or opposed spins."]}, "run_times": {"relaxation_and_ground_state": ["The learned potential PET-MAD, first guess at the structure, which DFT may not use (6 atoms): 11 s on 4 vCPUs (AMD EPYC).", "Our DFT code, r²SCAN single point, 11 runs: from 7 s (6 atoms, 392 k-points, spin-polarised, light settings) to 26 s (12 atoms, 200 k-points, spin-polarised, light settings) on 4 vCPUs, summing to 2.7 min.", "Our DFT code, r²SCAN relaxation (6 atoms, 484 k-points, 6 steps): 10 s on 4 vCPUs (Intel Xeon).", "Our DFT code, r²SCAN relaxation (6 atoms, 972 k-points, 4 steps): 9 s on 16 vCPUs (AMD EPYC).", "Our DFT code, r²SCAN single point with band energies (6 atoms, 512 k-points, bands at 241 k-points): 16 s on 4 vCPUs (AMD EPYC).", "Our DFT code, r²SCAN single point with density of states (6 atoms, 363 k-points, 2,904-point k-mesh for the density of states): 11 s on 4 vCPUs (AMD EPYC).", "Our DFT code, r²SCAN+SOC single point with density of states (6 atoms, 363 k-points, 2,904-point k-mesh for the density of states): 21 s on 16 vCPUs (AMD EPYC).", "Together these used 22 vCPU-minutes."]}}